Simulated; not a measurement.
{"formula": "Zr3C2O", "space_group": "C2/m", "property": "surface energy and work function", "of": {"face": "(0 0 1)", "termination": "half a plane of CO2, with 3 Zr at 1.41 Å beneath it as cut"}, "method": {"name": "r²SCAN on a slab", "program": "dft", "known_error": "In our r²SCAN tests, work functions were 0.2 eV too low on average and up to 0.7 (37 faces of 16 crystals), and five elements' mean surface energies within 21% of measurement; compounds' are untested."}, "notes": ["The surface stress is rough: in our test on one face of a metal, it went from 0.8 to 1.9 N/m with the mesh and the thickness.", "The cut leaves half of one plane on each side, and a face that ends in a whole plane can have very different values.", "The cut breaks 21.2 Zr–O (2.38 to 2.41 Å) and 10.6 Zr–C (2.32 to 2.33 Å) bonds per nm², for the two new faces together.", "The slab is bare and stoichiometric. A learned potential (PET-OMat) chose its cut and starting positions, from which r²SCAN relaxed it. A reconstruction may have been missed, and no other thickness was tried."], "structure": {"cell": {"a": 5.722, "b": 9.909, "c": 5.741, "beta": 109.5}, "sites": [["Zr", "4i", 0.2619, 0, 0.7567], ["Zr", "8j", 0.2491, 0.3382, 0.7628], ["C", "2a", 0, 0, 0], ["C", "2d", 0, 0.5, 0.5], ["C", "4g", 0, 0.334, 0], ["O", "4h", 0, 0.1661, 0.5]], "relaxed_in": "r²SCAN", "starting_structure": "a guess, made by putting other elements into another crystal's structure, and relaxing or resizing it with learned potentials", "slab": {"atoms": 48, "thickness_A": 10.8, "surface_cell": {"a": 5.72, "b": 9.91, "gamma": 90.0}}}, "values": {"surface_energy_J_per_m2": 2.24, "work_function_eV": 4.47, "tensile_surface_stress_averaged_over_directions_N_per_m": -0.6, "outer_atoms_move_out_from_slab_middle_A": {"O": -0.32, "C": -0.28}}, "ground_state": {"method": "r²SCAN", "program": "dft", "energy_above_hull_meV_per_atom": 0, "magnetic_order": "none"}, "notes_on_the_results": {"notes": ["Another cut of this face gives 2.62 J/m², as the mean of its two sides."]}, "run_times": {"this_property": ["The learned potential PET-OMat, first guess at the structure, which DFT may not use (12 atoms): 9 s on 4 vCPUs (AMD EPYC).", "The learned potential PET-OMat, screening and relaxations of candidate slabs, 3 runs (at most 112 atoms): from 28 s (1 face) to 4.2 min (17 faces) on 16 vCPUs, summing to 5.6 min.", "r²SCAN relaxation in a fixed cell, 4 runs (cell with vacuum): from 24 s (24 atoms, 49 k-points, 4 steps) to 57 s (60 atoms, 24 k-points, 6 steps) on 16 vCPUs (AMD EPYC), summing to 3.0 min.", "r²SCAN single point, 8 runs: from 19 s (12 atoms, 1,200 k-points) to 2.2 min (24 atoms, 720 k-points) on 16 vCPUs, summing to 7.3 min.", "Together these used 4.2 vCPU-hours.", "These runs were for 4 cuts of its faces together."]}}